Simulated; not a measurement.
{"formula": "MgInGaO4", "space_group": "R3m", "property": "electronic permittivity and Born charges", "method": {"name": "HSE06 perturbation theory, with the ions held, on the structure from r²SCAN", "program": "dft", "known_error": "In our tests of HSE06 on 19 crystals without moments, the electronic permittivity was typically 2% from the measured one, and at worst 35% too low."}, "notes": ["The indices and the reflectance, at normal incidence, hold well below the gap and above the vibrations, and the polarisability is by Clausius and Mossotti's relation. A single permittivity is a mean over directions, and the single index and the reflectance follow from the mean electronic permittivity. The principal indices are listed lowest first, and the birefringence is their spread.", "Tensors have x along a and y in the plane of a and b, and a Born tensor is that of the atom at its site's listed position, with a row for each direction of the field. An element's sites are numbered in the structure's order.", "The structure's stability wasn't tested in HSE06.", "The remaining notes are on the crystal's structure and ground state.", "The gap in r²SCAN is typically 20 to 30% too narrow, by our tests."], "caution": "Some of these results are doubtful; see the notes after them.", "structure": {"cell": {"a": 3.337, "c": 25.276}, "sites": [["Mg", "3a", 0, 0, 0], ["In", "3a", 0, 0, 0.2136], ["Ga", "3a", 0, 0, 0.4279], ["O", "3a", 0, 0, 0.0917], ["O", "3a", 0, 0, 0.3507], ["O", "3a", 0, 0, 0.504], ["O", "3a", 0, 0, 0.9212]], "relaxed_in": "r²SCAN", "starting_structure": "a calculated one, made by putting other elements into a structure from the Materials Project or the Crystallography Open Database and relaxing it with the learned potential PET-OMat"}, "values": {"electronic_permittivity": 3.5, "refractive_index": 1.87, "principal_refractive_indices": [1.832, 1.889, 1.889], "birefringence": 0.057, "reflectance_below_the_gap": 0.092, "electronic_polarisability_Å3_per_formula_unit": 8.81, "electronic_permittivity_tensor": [[3.57, 0, 0], [0, 3.57, 0], [0, 0, 3.36]], "born_charges_e": [{"site": "Mg", "mean": 1.99, "tensor": [[1.79, 0, 0], [0, 1.79, 0], [0, 0, 2.39]]}, {"site": "In", "mean": 3.23, "tensor": [[3.54, 0, 0], [0, 3.54, 0], [0, 0, 2.61]]}, {"site": "Ga", "mean": 2.97, "tensor": [[2.88, 0, 0], [0, 2.88, 0], [0, 0, 3.16]]}, {"site": "O1", "mean": -2.08, "tensor": [[-2.29, 0, 0], [0, -2.29, 0], [0, 0, -1.65]]}, {"site": "O2", "mean": -1.92, "tensor": [[-1.75, 0, 0], [0, -1.75, 0], [0, 0, -2.28]]}, {"site": "O3", "mean": -2.07, "tensor": [[-2.01, 0, 0], [0, -2.01, 0], [0, 0, -2.19]]}, {"site": "O4", "mean": -2.12, "tensor": [[-2.16, 0, 0], [0, -2.16, 0], [0, 0, -2.04]]}]}, "ground_state": {"method": "r²SCAN", "program": "dft", "energy_above_hull_meV_per_atom": 30, "magnetic_order": "none"}, "notes_on_the_results": {"notes": ["Those differ slightly, which adds to the error of any difference between the runs, and can by itself fail a check.", "The field's k-mesh was a little too coarse. So HSE06's response is corrected by two thirds of the change that r²SCAN shows from that mesh to a converged one, since HSE06's electronic permittivity changed by about that share in our tests. Uncorrected, the mean electronic permittivity is 3.48."]}, "run_times": {"this_property": ["HSE06 single point (7 atoms, 64 k-points): 5 s on 16 vCPUs (AMD EPYC).", "HSE06 DFPT permittivity and Born charges with their ground state (7 atoms, 64 k-points): 3.0 min on 16 vCPUs (AMD EPYC).", "r²SCAN DFPT permittivity and Born charges with their ground state (7 atoms, 64 k-points): 41 s on 4 vCPUs (Intel Xeon).", "r²SCAN DFPT permittivity and Born charges with their ground state (7 atoms, 256 k-points, further k-points of its own for the field's response): 20 s on 4 vCPUs (Intel Xeon Platinum 8375C).", "Together these used 54 vCPU-minutes."]}}